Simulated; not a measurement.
{"material": "amorphous Lu₀.₆La₀.₄O₁.₅ on 4H-SiC", "family": "amorphous insulators on GaN and silicon carbide", "design": {"channel": "4H-SiC", "host": "Lu", "guest": "La", "share": 0.4, "nitrogen": 0}, "what": "one periodic stack of partly crystallised Lu₀.₆La₀.₄O₁.₅ and 4H-SiC(0001), with two interfaces", "formula": "La14Lu22C120H24O66Si120", "method": "Quenched from the melt with the learned potential PET-MAD, and partly relaxed in r²SCAN with the channel's inner planes held. The barriers use this stack's line-up, HSE06 edges for the channel, and dielectric-dependent PBE0 edges for the vibrating glass. The channel is two mirrored halves, whose backs are capped with hydrogen and face each other across a gap.", "check_against_measurements": {"summary": "Barriers for holes were compared with 18 photoemission values from three groups, mostly of simple oxides on GaN. A change of insulator within one group's values was 0.63 eV off, against 1.03 eV for predicting no change, but among the metal oxides alone it was hardly better than predicting no change. Barriers for electrons failed the same check (1.6 eV off, no better than no change), and oxynitrides, the interface's own dipole and the other properties are unchecked.", "properties": {"barrier for holes": {"bar": "missed, with an error in a change of 0.63 eV, where 0.5 was allowed and predicting no change gives 1.03", "least_change_taken_as_resolved": "0.65 eV"}}, "failed": {"barrier for electrons": "an error in a change of 1.63 eV, against a bar of 0.50 and 1.60 for predicting no change"}}, "known_limit": "Against 12 measured cases on GaN and SiC, ten of this method's conduction edges were within about 0.8 eV, as often high as low. MgO's was about 3 eV too low, and that of an oxide of Al and Ti 1.5 eV too high. So a change in the barrier for electrons between insulators was no better than predicting none.", "caveats": ["By our own rule, a cell is partly crystallised if its cations' strongest Bragg peak is over half a perfect crystal's. Glassy ones have 0.15 to 0.4 of it, and some lie between.", "The hybrid's gaps of these glasses can miss those of real films by about 2 eV either way. Silica's is 9.9 eV against a measured 8.9 (Afanas'ev and Stesmans, 2000), and MgO's barriers on GaN are 2.3 eV for holes and 0.1 for electrons, against a measured 1.2 and 2.8 (Supardan and colleagues, 2019)."], "caution": "Some of these results are doubtful; see the notes after them.", "quench_ps": 13.8, "partly_crystallised": true, "strongest_bragg_peak_of_the_cations": 0.521, "barriers_ev": {"electrons": 0.218, "holes": 1.949}, "r2scan_gap_at_one_k_point_ev": 1.302, "largest_force_left_ev_angstrom": 0.063, "structure_from_learned_potential": {"lattice_angstrom": [[9.228, 5.328, 0.0], [-9.228, 5.328, 0.0], [0.0, 0.0, 45.164]], "sites_fractional": [["Si", 0.0004, 0.5002, 0.6071], ["Si", 0.1717, 0.8364, 0.6058], ["Si", 0.9994, 0.0013, 0.6067], ["Si", 0.1657, 0.3371, 0.6058], ["Si", 0.3319, 0.6651, 0.6083], ["Si", 0.3336, 0.1691, 0.6064], ["Si", 0.4978, 0.4962, 0.6083], ["Si", 0.6667, 0.83, 0.6072], ["Si", 0.5008, 0.0008, 0.6067], ["Si", 0.6704, 0.3345, 0.6085], ["Si", 0.8355, 0.6651, 0.6069], ["Si", 0.8345, 0.1685, 0.6077], ["C", 0.1676, 0.6667, 0.5931], ["C", 0.3359, 0.0033, 0.5925], ["C", 0.1659, 0.1683, 0.593], ["C", 0.3346, 0.5014, 0.5933], ["C", 0.4997, 0.8317, 0.5939], ["C", 0.5024, 0.3334, 0.5936], ["C", 0.6671, 0.6641, 0.5937], ["C", 0.8322, 0.9993, 0.5934], ["C", 0.6677, 0.1677, 0.5934], ["C", 0.8345, 0.4998, 0.5931], ["C", 0.0012, 0.8343, 0.5934], ["C", 0.999, 0.3341, 0.5926], ["Si", 0.1669, 0.6663, 0.5512], ["Si", 0.3341, 0.0009, 0.5508], ["Si", 0.1664, 0.1669, 0.551], ["Si", 0.3338, 0.5006, 0.5513], ["Si", 0.4998, 0.8327, 0.5515], ["Si", 0.5008, 0.3335, 0.5515], ["Si", 0.6665, 0.6659, 0.5515], ["Si", 0.8329, 0.9999, 0.5513], ["Si", 0.6668, 0.1671, 0.5514], ["Si", 0.8332, 0.4997, 0.5512], ["Si", 0.9999, 0.8334, 0.5511], ["Si", 0.9994, 0.3334, 0.551], ["C", 0.1667, 0.5, 0.5372], ["C", 0.3333, 0.8333, 0.5372], ["C", 0.1667, 1.0, 0.5372], ["C", 0.3333, 0.3333, 0.5372], ["C", 0.5, 0.6667, 0.5372], ["C", 0.5, 0.1667, 0.5372], ["C", 0.6667, 0.5, 0.5372], ["C", 0.8333, 0.8333, 0.5372], ["C", 0.6667, 1.0, 0.5372], ["C", 0.8333, 0.3333, 0.5372], ["C", 0.0, 0.6667, 0.5372], ["C", 0.0, 0.1667, 0.5372], ["Si", 0.1667, 0.5, 0.4953], ["Si", 0.3333, 0.8333, 0.4953], ["Si", 0.1667, 1.0, 0.4953], ["Si", 0.3333, 0.3333, 0.4953], ["Si", 0.5, 0.6667, 0.4953], ["Si", 0.5, 0.1667, 0.4953], ["Si", 0.6667, 0.5, 0.4953], ["Si", 0.8333, 0.8333, 0.4953], ["Si", 0.6667, 1.0, 0.4953], ["Si", 0.8333, 0.3333, 0.4953], ["Si", 0.0, 0.6667, 0.4953], ["Si", 0.0, 0.1667, 0.4953], ["C", 0.1667, 0.6667, 0.4813], ["C", 0.3333, 0.0, 0.4813], ["C", 0.1667, 0.1667, 0.4813], ["C", 0.3333, 0.5, 0.4813], ["C", 0.5, 0.8333, 0.4813], ["C", 0.5, 0.3333, 0.4813], ["C", 0.6667, 0.6667, 0.4813], ["C", 0.8333, 0.0, 0.4813], ["C", 0.6667, 0.1667, 0.4813], ["C", 0.8333, 0.5, 0.4813], ["C", 0.0, 0.8333, 0.4813], ["C", 0.0, 0.3333, 0.4813], ["Si", 0.1667, 0.6667, 0.4395], ["Si", 0.3333, 0.0, 0.4395], ["Si", 0.1667, 0.1667, 0.4395], ["Si", 0.3333, 0.5, 0.4395], ["Si", 0.5, 0.8333, 0.4395], ["Si", 0.5, 0.3333, 0.4395], ["Si", 0.6667, 0.6667, 0.4395], ["Si", 0.8333, 0.0, 0.4395], ["Si", 0.6667, 0.1667, 0.4395], ["Si", 0.8333, 0.5, 0.4395], ["Si", 0.0, 0.8333, 0.4395], ["Si", 0.0, 0.3333, 0.4395], ["C", 1.0, 0.5, 0.4257], ["C", 0.1667, 0.8333, 0.4257], ["C", 0.0, 0.0, 0.4257], ["C", 0.1667, 0.3333, 0.4257], ["C", 0.3333, 0.6667, 0.4257], ["C", 0.3333, 0.1667, 0.4257], ["C", 0.5, 0.5, 0.4257], ["C", 0.6667, 0.8333, 0.4257], ["C", 0.5, 1.0, 0.4257], ["C", 0.6667, 0.3333, 0.4257], ["C", 0.8333, 0.6667, 0.4257], ["C", 0.8333, 0.1667, 0.4257], ["Si", 1.0, 0.5, 0.3838], ["Si", 0.1667, 0.8333, 0.3838], ["Si", 0.0, 0.0, 0.3838], ["Si", 0.1667, 0.3333, 0.3838], ["Si", 0.3333, 0.6667, 0.3838], ["Si", 0.3333, 0.1667, 0.3838], ["Si", 0.5, 0.5, 0.3838], ["Si", 0.6667, 0.8333, 0.3838], ["Si", 0.5, 1.0, 0.3838], ["Si", 0.6667, 0.3333, 0.3838], ["Si", 0.8333, 0.6667, 0.3838], ["Si", 0.8333, 0.1667, 0.3838], ["C", 0.1667, 0.6667, 0.3698], ["C", 0.3333, 0.0, 0.3698], ["C", 0.1667, 0.1667, 0.3698], ["C", 0.3333, 0.5, 0.3698], ["C", 0.5, 0.8333, 0.3698], ["C", 0.5, 0.3333, 0.3698], ["C", 0.6667, 0.6667, 0.3698], ["C", 0.8333, 0.0, 0.3698], ["C", 0.6667, 0.1667, 0.3698], ["C", 0.8333, 0.5, 0.3698], ["C", 0.0, 0.8333, 0.3698], ["C", 0.0, 0.3333, 0.3698], ["H", 0.1667, 0.6667, 0.3461], ["H", 0.3333, 0.0, 0.3461], ["H", 0.1667, 0.1667, 0.3461], ["H", 0.3333, 0.5, 0.3461], ["H", 0.5, 0.8333, 0.3461], ["H", 0.5, 0.3333, 0.3461], ["H", 0.6667, 0.6667, 0.3461], ["H", 0.8333, 0.0, 0.3461], ["H", 0.6667, 0.1667, 0.3461], ["H", 0.8333, 0.5, 0.3461], ["H", 0.0, 0.8333, 0.3461], ["H", 0.0, 0.3333, 0.3461], ["Si", 0.9983, 0.5029, 0.9995], ["Si", 0.1707, 0.8351, 0.9991], ["Si", 0.0029, 0.0011, 0.9988], ["Si", 0.1689, 0.3357, 0.9983], ["Si", 0.3307, 0.6644, 0.9992], ["Si", 0.3329, 0.1673, 0.9981], ["Si", 0.5011, 0.5059, 0.0003], ["Si", 0.6656, 0.8347, 0.0038], ["Si", 0.5029, 0.0074, 0.0002], ["Si", 0.669, 0.3401, 0.9991], ["Si", 0.8333, 0.6736, 0.0], ["Si", 0.8338, 0.1664, 0.0001], ["C", 0.1666, 0.6677, 0.0138], ["C", 0.3342, 0.0029, 0.0138], ["C", 0.1674, 0.1683, 0.013], ["C", 0.3332, 0.5016, 0.0142], ["C", 0.4971, 0.8353, 0.0137], ["C", 0.4995, 0.3352, 0.0129], ["C", 0.667, 0.6688, 0.0154], ["C", 0.8365, 0.0014, 0.0143], ["C", 0.6694, 0.1723, 0.014], ["C", 0.8335, 0.5052, 0.0138], ["C", 0.0036, 0.8362, 0.0136], ["C", 0.0008, 0.3355, 0.0131], ["Si", 0.1665, 0.6667, 0.0554], ["Si", 0.3332, 0.0007, 0.0555], ["Si", 0.1669, 0.167, 0.055], ["Si", 0.3329, 0.5, 0.0555], ["Si", 0.4994, 0.8334, 0.0558], ["Si", 0.4996, 0.3331, 0.0551], ["Si", 0.6667, 0.6669, 0.0565], ["Si", 0.834, 0.0, 0.056], ["Si", 0.6672, 0.1681, 0.0556], ["Si", 0.8333, 0.5008, 0.0555], ["Si", 0.001, 0.8339, 0.0554], ["Si", 0.0004, 0.3338, 0.0551], ["C", 0.1667, 0.5, 0.0696], ["C", 0.3333, 0.8333, 0.0696], ["C", 0.1667, 1.0, 0.0696], ["C", 0.3333, 0.3333, 0.0696], ["C", 0.5, 0.6667, 0.0696], ["C", 0.5, 0.1667, 0.0696], ["C", 0.6667, 0.5, 0.0696], ["C", 0.8333, 0.8333, 0.0696], ["C", 0.6667, 1.0, 0.0696], ["C", 0.8333, 0.3333, 0.0696], ["C", 0.0, 0.6667, 0.0696], ["C", 0.0, 0.1667, 0.0696], ["Si", 0.1667, 0.5, 0.1115], ["Si", 0.3333, 0.8333, 0.1115], ["Si", 0.1667, 1.0, 0.1115], ["Si", 0.3333, 0.3333, 0.1115], ["Si", 0.5, 0.6667, 0.1115], ["Si", 0.5, 0.1667, 0.1115], ["Si", 0.6667, 0.5, 0.1115], ["Si", 0.8333, 0.8333, 0.1115], ["Si", 0.6667, 1.0, 0.1115], ["Si", 0.8333, 0.3333, 0.1115], ["Si", 0.0, 0.6667, 0.1115], ["Si", 0.0, 0.1667, 0.1115], ["C", 0.1667, 0.6667, 0.1255], ["C", 0.3333, 0.0, 0.1255], ["C", 0.1667, 0.1667, 0.1255], ["C", 0.3333, 0.5, 0.1255], ["C", 0.5, 0.8333, 0.1255], ["C", 0.5, 0.3333, 0.1255], ["C", 0.6667, 0.6667, 0.1255], ["C", 0.8333, 0.0, 0.1255], ["C", 0.6667, 0.1667, 0.1255], ["C", 0.8333, 0.5, 0.1255], ["C", 0.0, 0.8333, 0.1255], ["C", 0.0, 0.3333, 0.1255], ["Si", 0.1667, 0.6667, 0.1673], ["Si", 0.3333, 0.0, 0.1673], ["Si", 0.1667, 0.1667, 0.1673], ["Si", 0.3333, 0.5, 0.1673], ["Si", 0.5, 0.8333, 0.1673], ["Si", 0.5, 0.3333, 0.1673], ["Si", 0.6667, 0.6667, 0.1673], ["Si", 0.8333, 0.0, 0.1673], ["Si", 0.6667, 0.1667, 0.1673], ["Si", 0.8333, 0.5, 0.1673], ["Si", 0.0, 0.8333, 0.1673], ["Si", 0.0, 0.3333, 0.1673], ["C", 1.0, 0.5, 0.1811], ["C", 0.1667, 0.8333, 0.1811], ["C", 0.0, 0.0, 0.1811], ["C", 0.1667, 0.3333, 0.1811], ["C", 0.3333, 0.6667, 0.1811], ["C", 0.3333, 0.1667, 0.1811], ["C", 0.5, 0.5, 0.1811], ["C", 0.6667, 0.8333, 0.1811], ["C", 0.5, 1.0, 0.1811], ["C", 0.6667, 0.3333, 0.1811], ["C", 0.8333, 0.6667, 0.1811], ["C", 0.8333, 0.1667, 0.1811], ["Si", 1.0, 0.5, 0.223], ["Si", 0.1667, 0.8333, 0.223], ["Si", 0.0, 0.0, 0.223], ["Si", 0.1667, 0.3333, 0.223], ["Si", 0.3333, 0.6667, 0.223], ["Si", 0.3333, 0.1667, 0.223], ["Si", 0.5, 0.5, 0.223], ["Si", 0.6667, 0.8333, 0.223], ["Si", 0.5, 1.0, 0.223], ["Si", 0.6667, 0.3333, 0.223], ["Si", 0.8333, 0.6667, 0.223], ["Si", 0.8333, 0.1667, 0.223], ["C", 0.1667, 0.6667, 0.237], ["C", 0.3333, 0.0, 0.237], ["C", 0.1667, 0.1667, 0.237], ["C", 0.3333, 0.5, 0.237], ["C", 0.5, 0.8333, 0.237], ["C", 0.5, 0.3333, 0.237], ["C", 0.6667, 0.6667, 0.237], ["C", 0.8333, 0.0, 0.237], ["C", 0.6667, 0.1667, 0.237], ["C", 0.8333, 0.5, 0.237], ["C", 0.0, 0.8333, 0.237], ["C", 0.0, 0.3333, 0.237], ["H", 0.1667, 0.6667, 0.2607], ["H", 0.3333, 0.0, 0.2607], ["H", 0.1667, 0.1667, 0.2607], ["H", 0.3333, 0.5, 0.2607], ["H", 0.5, 0.8333, 0.2607], ["H", 0.5, 0.3333, 0.2607], ["H", 0.6667, 0.6667, 0.2607], ["H", 0.8333, 0.0, 0.2607], ["H", 0.6667, 0.1667, 0.2607], ["H", 0.8333, 0.5, 0.2607], ["H", 0.0, 0.8333, 0.2607], ["H", 0.0, 0.3333, 0.2607], ["O", 0.65, 0.436, 0.7], ["O", 0.9831, 0.7647, 0.9058], ["O", 0.3195, 0.6604, 0.6452], ["Lu", 0.8853, 0.5996, 0.7984], ["Lu", 0.0861, 0.2, 0.8801], ["O", 0.6032, 0.1701, 0.8757], ["O", 0.4986, 0.9971, 0.6431], ["O", 0.9444, 0.2156, 0.7887], ["O", 0.9298, 0.5974, 0.8482], ["O", 0.2772, 0.6427, 0.7116], ["O", 0.5012, 0.5078, 0.8373], ["O", 0.2317, 0.1437, 0.8986], ["O", 0.724, 0.2114, 0.7533], ["La", 0.5945, 0.7062, 0.7999], ["O", 0.8508, 0.7462, 0.6985], ["O", 0.1799, 0.3454, 0.9627], ["O", 0.1976, 0.0377, 0.6961], ["O", 0.5077, 0.9844, 0.6969], ["Lu", 0.6523, 0.6425, 0.6727], ["Lu", 0.6874, 0.9993, 0.6696], ["O", 0.5813, 0.7047, 0.7104], ["Lu", 0.8572, 0.5057, 0.6773], ["Lu", 0.1633, 0.1849, 0.6687], ["O", 0.8343, 0.1672, 0.6437], ["O", 0.0069, 0.0118, 0.7516], ["La", 0.7597, 0.8807, 0.9376], ["O", 0.8252, 0.1453, 0.9646], ["O", 0.8714, 0.5846, 0.7513], ["Lu", 0.1458, 0.9695, 0.9313], ["Lu", 0.0888, 0.6457, 0.7372], ["Lu", 0.8541, 0.5581, 0.9327], ["La", 0.5231, 0.9785, 0.7469], ["La", 0.4273, 0.3663, 0.9288], ["La", 0.4914, 0.198, 0.6805], ["O", 0.2914, 0.9319, 0.9006], ["O", 0.509, 0.9993, 0.8037], ["O", 0.1805, 0.2746, 0.8353], ["O", 0.9379, 0.9955, 0.8558], ["O", 0.6504, 0.7096, 0.9011], ["O", 0.8347, 0.7646, 0.8085], ["O", 0.8174, 0.0303, 0.7072], ["Lu", 0.7998, 0.8528, 0.7316], ["O", 0.8251, 0.6878, 0.9645], ["O", 0.5084, 0.0159, 0.9645], ["La", 0.9497, 0.2257, 0.7367], ["O", 0.6664, 0.8223, 0.6441], ["O", 0.0929, 0.6197, 0.7882], ["O", 0.9349, 0.4334, 0.9048], ["Lu", 0.0292, 0.8506, 0.6712], ["O", 0.1871, 0.8473, 0.6417], ["La", 0.3694, 0.1011, 0.8633], ["Lu", 0.2795, 0.8261, 0.8059], ["O", 0.493, 0.49, 0.6442], ["O", 0.2517, 0.6628, 0.9043], ["O", 0.8611, 0.2613, 0.843], ["Lu", 0.2302, 0.0503, 0.7447], ["O", 0.3261, 0.1611, 0.9617], ["Lu", 0.3175, 0.815, 0.6744], ["O", 0.1619, 0.3454, 0.6421], ["O", 0.6828, 0.3408, 0.645], ["O", 0.7201, 0.3807, 0.802], ["Lu", 0.7304, 0.1917, 0.8009], ["O", 0.6752, 0.4388, 0.903], ["O", 0.6769, 0.3518, 0.9629], ["O", 1.0, 0.4977, 0.6435], ["O", 0.5399, 0.4801, 0.7682], ["O", 0.5837, 0.9313, 0.9144], ["O", 0.4563, 0.1826, 0.7339], ["Lu", 0.1364, 0.4753, 0.932], ["O", 0.186, 0.8416, 0.9629], ["O", 0.1823, 0.3301, 0.7041], ["O", 0.3222, 0.6611, 0.9632], ["La", 0.7179, 0.0241, 0.8673], ["O", 0.1964, 0.897, 0.8396], ["Lu", 0.1444, 0.4823, 0.676], ["La", 0.3882, 0.5171, 0.7322], ["O", 0.2913, 0.4819, 0.7822], ["O", 0.9928, 0.507, 0.9634], ["La", 0.6977, 0.1867, 0.9301], ["La", 0.4243, 0.6238, 0.8736], ["Lu", 0.7905, 0.3903, 0.8682], ["O", 0.3271, 0.1759, 0.6428], ["O", 0.2522, 0.8676, 0.7561], ["La", 0.1004, 0.4347, 0.8169], ["O", 0.0031, 0.0058, 0.6435], ["O", 0.621, 0.8068, 0.8446], ["O", 0.51, 0.5236, 0.9649], ["O", 0.885, 0.1083, 0.9059], ["La", 0.814, 0.743, 0.8641], ["Lu", 0.6591, 0.3862, 0.7479], ["Lu", 0.3752, 0.3589, 0.8032], ["O", 0.0869, 0.7049, 0.6912], ["La", 0.0181, 0.0428, 0.8053], ["O", 0.2663, 0.6726, 0.8406], ["Lu", 0.3724, 0.8425, 0.9338], ["Lu", 0.1367, 0.7289, 0.8747], ["O", 0.2517, 0.4077, 0.9007], ["O", 0.8426, 0.664, 0.6438], ["O", 0.9645, 0.4252, 0.7076], ["O", 0.9995, 0.9915, 0.9626], ["O", 0.2614, 0.1375, 0.7898], ["O", 0.6677, 0.8813, 0.7646]]}, "structure_after_r2scan": {"lattice_angstrom": [[9.228, 5.328, 0.0], [-9.228, 5.328, 0.0], [0.0, 0.0, 45.164]], "sites_fractional": [["Si", 0.9995, 0.4972, 0.6066], ["Si", 0.1694, 0.834, 0.6056], ["Si", 0.9989, 0.0004, 0.6066], ["Si", 0.1643, 0.3347, 0.6054], ["Si", 0.3303, 0.6633, 0.6081], ["Si", 0.3334, 0.1672, 0.6057], ["Si", 0.4954, 0.4934, 0.6075], ["Si", 0.6666, 0.8284, 0.6064], ["Si", 0.4993, 0.9981, 0.6065], ["Si", 0.6688, 0.3321, 0.6077], ["Si", 0.8348, 0.6634, 0.6065], ["Si", 0.831, 0.1636, 0.6082], ["C", 0.1662, 0.665, 0.5929], ["C", 0.3344, 0.0007, 0.5924], ["C", 0.1656, 0.1669, 0.5927], ["C", 0.3327, 0.4998, 0.593], ["C", 0.4988, 0.8298, 0.5937], ["C", 0.5015, 0.3317, 0.593], ["C", 0.6659, 0.6618, 0.5934], ["C", 0.832, 0.9978, 0.5932], ["C", 0.6662, 0.1651, 0.5933], ["C", 0.8338, 0.4982, 0.5929], ["C", 0.0001, 0.8331, 0.5933], ["C", 0.9964, 0.3303, 0.5927], ["Si", 0.1667, 0.6661, 0.5512], ["Si", 0.334, 0.0005, 0.5508], ["Si", 0.1663, 0.1667, 0.5509], ["Si", 0.3334, 0.5005, 0.5512], ["Si", 0.4994, 0.8323, 0.5515], ["Si", 0.5007, 0.3331, 0.5512], ["Si", 0.6664, 0.6654, 0.5513], ["Si", 0.8331, 0.9999, 0.5513], ["Si", 0.6667, 0.1665, 0.5515], ["Si", 0.8332, 0.4994, 0.5511], ["Si", 0.9997, 0.8332, 0.5512], ["Si", 0.9987, 0.3325, 0.5511], ["C", 0.1667, 0.5, 0.5372], ["C", 0.3333, 0.8333, 0.5372], ["C", 0.1667, 1.0, 0.5372], ["C", 0.3333, 0.3333, 0.5372], ["C", 0.5, 0.6667, 0.5372], ["C", 0.5, 0.1667, 0.5372], ["C", 0.6667, 0.5, 0.5372], ["C", 0.8333, 0.8333, 0.5372], ["C", 0.6667, 1.0, 0.5372], ["C", 0.8333, 0.3333, 0.5372], ["C", 0.0, 0.6667, 0.5372], ["C", 0.0, 0.1667, 0.5372], ["Si", 0.1667, 0.5, 0.4953], ["Si", 0.3333, 0.8333, 0.4953], ["Si", 0.1667, 1.0, 0.4953], ["Si", 0.3333, 0.3333, 0.4953], ["Si", 0.5, 0.6667, 0.4953], ["Si", 0.5, 0.1667, 0.4953], ["Si", 0.6667, 0.5, 0.4953], ["Si", 0.8333, 0.8333, 0.4953], ["Si", 0.6667, 1.0, 0.4953], ["Si", 0.8333, 0.3333, 0.4953], ["Si", 0.0, 0.6667, 0.4953], ["Si", 0.0, 0.1667, 0.4953], ["C", 0.1667, 0.6667, 0.4813], ["C", 0.3333, 0.0, 0.4813], ["C", 0.1667, 0.1667, 0.4813], ["C", 0.3333, 0.5, 0.4813], ["C", 0.5, 0.8333, 0.4813], ["C", 0.5, 0.3333, 0.4813], ["C", 0.6667, 0.6667, 0.4813], ["C", 0.8333, 0.0, 0.4813], ["C", 0.6667, 0.1667, 0.4813], ["C", 0.8333, 0.5, 0.4813], ["C", 0.0, 0.8333, 0.4813], ["C", 0.0, 0.3333, 0.4813], ["Si", 0.1667, 0.6667, 0.4395], ["Si", 0.3333, 0.0, 0.4395], ["Si", 0.1667, 0.1667, 0.4395], ["Si", 0.3333, 0.5, 0.4395], ["Si", 0.5, 0.8333, 0.4395], ["Si", 0.5, 0.3333, 0.4395], ["Si", 0.6667, 0.6667, 0.4395], ["Si", 0.8333, 0.0, 0.4395], ["Si", 0.6667, 0.1667, 0.4395], ["Si", 0.8333, 0.5, 0.4395], ["Si", 0.0, 0.8333, 0.4395], ["Si", 0.0, 0.3333, 0.4395], ["C", 1.0, 0.5, 0.4257], ["C", 0.1667, 0.8333, 0.4257], ["C", 0.0, 0.0, 0.4257], ["C", 0.1667, 0.3333, 0.4257], ["C", 0.3333, 0.6667, 0.4257], ["C", 0.3333, 0.1667, 0.4257], ["C", 0.5, 0.5, 0.4257], ["C", 0.6667, 0.8333, 0.4257], ["C", 0.5, 1.0, 0.4257], ["C", 0.6667, 0.3333, 0.4257], ["C", 0.8333, 0.6667, 0.4257], ["C", 0.8333, 0.1667, 0.4257], ["Si", 1.0, 0.5, 0.3838], ["Si", 0.1667, 0.8333, 0.3838], ["Si", 0.0, 0.0, 0.3838], ["Si", 0.1667, 0.3333, 0.3838], ["Si", 0.3333, 0.6667, 0.3838], ["Si", 0.3333, 0.1667, 0.3838], ["Si", 0.5, 0.5, 0.3838], ["Si", 0.6667, 0.8333, 0.3838], ["Si", 0.5, 1.0, 0.3838], ["Si", 0.6667, 0.3333, 0.3838], ["Si", 0.8333, 0.6667, 0.3838], ["Si", 0.8333, 0.1667, 0.3838], ["C", 0.1667, 0.6667, 0.3698], ["C", 0.3333, 0.0, 0.3698], ["C", 0.1667, 0.1667, 0.3698], ["C", 0.3333, 0.5, 0.3698], ["C", 0.5, 0.8333, 0.3698], ["C", 0.5, 0.3333, 0.3698], ["C", 0.6667, 0.6667, 0.3698], ["C", 0.8333, 0.0, 0.3698], ["C", 0.6667, 0.1667, 0.3698], ["C", 0.8333, 0.5, 0.3698], ["C", 0.0, 0.8333, 0.3698], ["C", 0.0, 0.3333, 0.3698], ["H", 0.1667, 0.6667, 0.3461], ["H", 0.3333, 0.0, 0.3461], ["H", 0.1667, 0.1667, 0.3461], ["H", 0.3333, 0.5, 0.3461], ["H", 0.5, 0.8333, 0.3461], ["H", 0.5, 0.3333, 0.3461], ["H", 0.6667, 0.6667, 0.3461], ["H", 0.8333, 0.0, 0.3461], ["H", 0.6667, 0.1667, 0.3461], ["H", 0.8333, 0.5, 0.3461], ["H", 0.0, 0.8333, 0.3461], ["H", 0.0, 0.3333, 0.3461], ["Si", 0.9982, 0.5033, 0.9995], ["Si", 0.1708, 0.8344, 0.9992], ["Si", 0.0038, 0.9996, 0.9989], ["Si", 0.1685, 0.3345, 0.9981], ["Si", 0.3283, 0.6611, 0.9992], ["Si", 0.3316, 0.1654, 0.9982], ["Si", 0.4992, 0.5039, 0.9999], ["Si", 0.665, 0.8336, 0.0101], ["Si", 0.5025, 0.0077, 0.0003], ["Si", 0.6683, 0.3391, 0.9989], ["Si", 0.8354, 0.6725, 0.9999], ["Si", 0.8328, 0.1674, 0.9997], ["C", 0.1667, 0.6672, 0.0138], ["C", 0.3344, 0.002, 0.0138], ["C", 0.1664, 0.1674, 0.013], ["C", 0.3327, 0.5002, 0.0141], ["C", 0.4969, 0.834, 0.0133], ["C", 0.4989, 0.3345, 0.0126], ["C", 0.667, 0.6676, 0.0151], ["C", 0.8354, 0.0006, 0.0139], ["C", 0.6689, 0.1716, 0.0139], ["C", 0.8328, 0.5041, 0.0138], ["C", 0.0037, 0.8352, 0.0136], ["C", 0.0005, 0.3348, 0.0127], ["Si", 0.1661, 0.6662, 0.0554], ["Si", 0.3333, 0.001, 0.0554], ["Si", 0.1671, 0.1667, 0.0549], ["Si", 0.3321, 0.4991, 0.0554], ["Si", 0.4981, 0.8329, 0.0565], ["Si", 0.499, 0.3327, 0.0549], ["Si", 0.6667, 0.6657, 0.057], ["Si", 0.8349, 0.0008, 0.0566], ["Si", 0.6671, 0.1687, 0.0555], ["Si", 0.8336, 0.5007, 0.0554], ["Si", 0.0016, 0.8336, 0.0553], ["Si", 0.0002, 0.3341, 0.0549], ["C", 0.1667, 0.5, 0.0696], ["C", 0.3333, 0.8333, 0.0696], ["C", 0.1667, 1.0, 0.0696], ["C", 0.3333, 0.3333, 0.0696], ["C", 0.5, 0.6667, 0.0696], ["C", 0.5, 0.1667, 0.0696], ["C", 0.6667, 0.5, 0.0696], ["C", 0.8333, 0.8333, 0.0696], ["C", 0.6667, 1.0, 0.0696], ["C", 0.8333, 0.3333, 0.0696], ["C", 0.0, 0.6667, 0.0696], ["C", 0.0, 0.1667, 0.0696], ["Si", 0.1667, 0.5, 0.1115], ["Si", 0.3333, 0.8333, 0.1115], ["Si", 0.1667, 1.0, 0.1115], ["Si", 0.3333, 0.3333, 0.1115], ["Si", 0.5, 0.6667, 0.1115], ["Si", 0.5, 0.1667, 0.1115], ["Si", 0.6667, 0.5, 0.1115], ["Si", 0.8333, 0.8333, 0.1115], ["Si", 0.6667, 1.0, 0.1115], ["Si", 0.8333, 0.3333, 0.1115], ["Si", 0.0, 0.6667, 0.1115], ["Si", 0.0, 0.1667, 0.1115], ["C", 0.1667, 0.6667, 0.1255], ["C", 0.3333, 0.0, 0.1255], ["C", 0.1667, 0.1667, 0.1255], ["C", 0.3333, 0.5, 0.1255], ["C", 0.5, 0.8333, 0.1255], ["C", 0.5, 0.3333, 0.1255], ["C", 0.6667, 0.6667, 0.1255], ["C", 0.8333, 0.0, 0.1255], ["C", 0.6667, 0.1667, 0.1255], ["C", 0.8333, 0.5, 0.1255], ["C", 0.0, 0.8333, 0.1255], ["C", 0.0, 0.3333, 0.1255], ["Si", 0.1667, 0.6667, 0.1673], ["Si", 0.3333, 0.0, 0.1673], ["Si", 0.1667, 0.1667, 0.1673], ["Si", 0.3333, 0.5, 0.1673], ["Si", 0.5, 0.8333, 0.1673], ["Si", 0.5, 0.3333, 0.1673], ["Si", 0.6667, 0.6667, 0.1673], ["Si", 0.8333, 0.0, 0.1673], ["Si", 0.6667, 0.1667, 0.1673], ["Si", 0.8333, 0.5, 0.1673], ["Si", 0.0, 0.8333, 0.1673], ["Si", 0.0, 0.3333, 0.1673], ["C", 1.0, 0.5, 0.1811], ["C", 0.1667, 0.8333, 0.1811], ["C", 0.0, 0.0, 0.1811], ["C", 0.1667, 0.3333, 0.1811], ["C", 0.3333, 0.6667, 0.1811], ["C", 0.3333, 0.1667, 0.1811], ["C", 0.5, 0.5, 0.1811], ["C", 0.6667, 0.8333, 0.1811], ["C", 0.5, 1.0, 0.1811], ["C", 0.6667, 0.3333, 0.1811], ["C", 0.8333, 0.6667, 0.1811], ["C", 0.8333, 0.1667, 0.1811], ["Si", 1.0, 0.5, 0.223], ["Si", 0.1667, 0.8333, 0.223], ["Si", 0.0, 0.0, 0.223], ["Si", 0.1667, 0.3333, 0.223], ["Si", 0.3333, 0.6667, 0.223], ["Si", 0.3333, 0.1667, 0.223], ["Si", 0.5, 0.5, 0.223], ["Si", 0.6667, 0.8333, 0.223], ["Si", 0.5, 1.0, 0.223], ["Si", 0.6667, 0.3333, 0.223], ["Si", 0.8333, 0.6667, 0.223], ["Si", 0.8333, 0.1667, 0.223], ["C", 0.1667, 0.6667, 0.237], ["C", 0.3333, 0.0, 0.237], ["C", 0.1667, 0.1667, 0.237], ["C", 0.3333, 0.5, 0.237], ["C", 0.5, 0.8333, 0.237], ["C", 0.5, 0.3333, 0.237], ["C", 0.6667, 0.6667, 0.237], ["C", 0.8333, 0.0, 0.237], ["C", 0.6667, 0.1667, 0.237], ["C", 0.8333, 0.5, 0.237], ["C", 0.0, 0.8333, 0.237], ["C", 0.0, 0.3333, 0.237], ["H", 0.1667, 0.6667, 0.2607], ["H", 0.3333, 0.0, 0.2607], ["H", 0.1667, 0.1667, 0.2607], ["H", 0.3333, 0.5, 0.2607], ["H", 0.5, 0.8333, 0.2607], ["H", 0.5, 0.3333, 0.2607], ["H", 0.6667, 0.6667, 0.2607], ["H", 0.8333, 0.0, 0.2607], ["H", 0.6667, 0.1667, 0.2607], ["H", 0.8333, 0.5, 0.2607], ["H", 0.0, 0.8333, 0.2607], ["H", 0.0, 0.3333, 0.2607], ["O", 0.6489, 0.4374, 0.6988], ["O", 0.9847, 0.7593, 0.9061], ["O", 0.3156, 0.6578, 0.645], ["Lu", 0.8895, 0.5897, 0.8007], ["Lu", 0.0738, 0.1937, 0.879], ["O", 0.604, 0.1606, 0.8722], ["O", 0.4955, 0.9913, 0.643], ["O", 0.9324, 0.2006, 0.79], ["O", 0.9443, 0.5993, 0.85], ["O", 0.2671, 0.6393, 0.7114], ["O", 0.4755, 0.4944, 0.8365], ["O", 0.2224, 0.14, 0.8989], ["O", 0.7192, 0.2199, 0.7575], ["La", 0.597, 0.6867, 0.802], ["O", 0.8426, 0.7556, 0.6989], ["O", 0.1814, 0.3434, 0.9623], ["O", 0.1971, 0.0313, 0.6949], ["O", 0.4919, 0.9786, 0.6966], ["Lu", 0.6501, 0.6376, 0.6704], ["Lu", 0.6717, 0.9818, 0.6705], ["O", 0.573, 0.7216, 0.7024], ["Lu", 0.8549, 0.4954, 0.6758], ["Lu", 0.1693, 0.1852, 0.6683], ["O", 0.8222, 0.1519, 0.6443], ["O", 0.9933, 0.0083, 0.7503], ["La", 0.7535, 0.8758, 0.939], ["O", 0.8224, 0.143, 0.9643], ["O", 0.866, 0.568, 0.7535], ["Lu", 0.1389, 0.9642, 0.9314], ["Lu", 0.0844, 0.642, 0.7374], ["Lu", 0.8449, 0.548, 0.9325], ["La", 0.5263, 0.9819, 0.746], ["La", 0.4073, 0.3571, 0.93], ["La", 0.4895, 0.1921, 0.6789], ["O", 0.2948, 0.9362, 0.9013], ["O", 0.5177, 0.9887, 0.8022], ["O", 0.1774, 0.2583, 0.8343], ["O", 0.9391, 0.9851, 0.8551], ["O", 0.6579, 0.7127, 0.902], ["O", 0.8415, 0.7578, 0.8086], ["O", 0.779, 0.033, 0.7133], ["Lu", 0.7796, 0.8499, 0.731], ["O", 0.8241, 0.6845, 0.9644], ["O", 0.5083, 0.0113, 0.9646], ["La", 0.9569, 0.2295, 0.7381], ["O", 0.6689, 0.8195, 0.643], ["O", 0.0979, 0.6158, 0.7885], ["O", 0.9193, 0.4082, 0.9079], ["Lu", 0.0214, 0.8466, 0.6714], ["O", 0.1796, 0.8424, 0.6416], ["La", 0.3702, 0.1083, 0.8642], ["Lu", 0.2871, 0.8235, 0.8057], ["O", 0.4876, 0.4838, 0.6433], ["O", 0.2452, 0.6581, 0.9046], ["O", 0.8895, 0.2555, 0.8486], ["Lu", 0.2259, 0.0445, 0.7432], ["O", 0.3222, 0.1565, 0.9618], ["Lu", 0.3063, 0.8088, 0.6743], ["O", 0.1596, 0.3407, 0.6417], ["O", 0.68, 0.3379, 0.6442], ["O", 0.7358, 0.3778, 0.8156], ["Lu", 0.7293, 0.1867, 0.8035], ["O", 0.669, 0.428, 0.9013], ["O", 0.6765, 0.3487, 0.9626], ["O", 0.9992, 0.4923, 0.643], ["O", 0.5378, 0.4684, 0.7688], ["O", 0.575, 0.9215, 0.914], ["O", 0.4522, 0.1789, 0.7325], ["Lu", 0.1282, 0.47, 0.9321], ["O", 0.1858, 0.8409, 0.963], ["O", 0.1868, 0.3304, 0.7042], ["O", 0.3216, 0.6581, 0.9632], ["La", 0.7143, 0.0111, 0.8686], ["O", 0.2106, 0.9026, 0.8392], ["Lu", 0.1432, 0.4754, 0.6758], ["La", 0.3999, 0.5451, 0.7328], ["O", 0.2679, 0.4514, 0.7795], ["O", 0.9931, 0.5106, 0.9635], ["La", 0.6919, 0.1823, 0.9299], ["La", 0.4238, 0.6215, 0.8748], ["Lu", 0.7921, 0.3817, 0.8665], ["O", 0.3289, 0.1733, 0.6421], ["O", 0.2509, 0.8635, 0.755], ["La", 0.104, 0.4284, 0.8182], ["O", 0.0051, 0.0068, 0.6434], ["O", 0.6205, 0.7973, 0.8454], ["O", 0.5111, 0.5252, 0.9645], ["O", 0.8795, 0.0747, 0.9071], ["La", 0.821, 0.7399, 0.8657], ["Lu", 0.653, 0.3831, 0.7449], ["Lu", 0.3623, 0.3431, 0.8012], ["O", 0.0731, 0.697, 0.6914], ["La", 0.0179, 0.0321, 0.8056], ["O", 0.2736, 0.6717, 0.8405], ["Lu", 0.3663, 0.8385, 0.9346], ["Lu", 0.1461, 0.7354, 0.8742], ["O", 0.2413, 0.402, 0.9], ["O", 0.8422, 0.6616, 0.6435], ["O", 0.9583, 0.4154, 0.7067], ["O", 0.9961, 0.9891, 0.9628], ["O", 0.2561, 0.1227, 0.7883], ["O", 0.5893, 0.7949, 0.7591]]}, "definitions": "The barrier for holes is the channel's valence edge less the insulator's, and that for electrons is the insulator's conduction edge less the channel's. By our own rule, the glass's valence edge passes over one filled level for every 20 anions, which in oxides usually puts it 0.2 to 0.7 eV under the highest, and with nitrogen can put it further. Its conduction edge passes over up to as many empty levels that are spread over fewer than ten atoms.", "notes_on_the_results": {"caveats": ["Half or more of this design's stacks partly crystallised, so its mean barriers aren't those of a wholly amorphous insulator."]}, "run_times": ["r²SCAN and HSE06 on the channel's crystal (8 atoms): 8 s on 16 vCPUs (Intel Xeon).", "melt, quench and vibrations of the glass with PET-MAD, 6 runs (95 atoms): 1,425 to 1,650 s each on 4 vCPUs (AMD EPYC).", "r²SCAN relaxation of the glass in the DFT code, 6 runs (95 atoms): 229 to 767 s each on 16 vCPUs (AMD EPYC, Intel Xeon).", "levels of the glass in the DFT code, once with HSE06 and twice with dielectric-dependent PBE0, 6 runs (95 atoms): 422 to 898 s each on 16 vCPUs (AMD EPYC).", "melt and quench of the insulator on the channel with PET-MAD, 10 runs (270 atoms): 1,257 to 2,794 s each on 16 vCPUs (AMD EPYC).", "r²SCAN relaxation of the stack in the DFT code, 10 runs (366 atoms): 261 to 1,275 s each on 16 vCPUs (AMD EPYC, Intel Xeon)."]}